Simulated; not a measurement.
{"formula": "KNaYF5", "space_group": "C2/c", "property": "orbital make-up of the electronic states", "method": {"name": "r²SCAN, with Löwdin's projections of the states", "program": "our DFT code", "known_error": "In our tests on 61 crystals, our DFT code and VASP agreed within 0.05 eV on a centre and 1 point on a share nine times in ten, but another choice of orbitals often changes a share by 10 to 60% of itself, and typically moves a centre by 0.1 eV, or by 0.3 for an early metal's d and 0.7 for a metal's p."}, "notes": ["Our DFT code projects the states on free atoms' orbitals, made orthogonal by Löwdin's method, and our own script averages over energy, so counts and shares are approximate.", "A shell's centre is the mean energy of the middle 80% of its filled states, over all its element's atoms, and its marks are the means around their 10% and 90% points. Its count includes its share of the bonds, so a formally empty shell has one too.", "What a shell has below the lowest energy that is counted, as in the 2s bands of N, O and F, is left out, so its count can be short.", "Energies are from the valence-band top, and states are counted down to −12 eV, or −17 for K 3p. A shell may have gaps between its marks, so its centre is a mean and needn't be a level. Weight in a distant band can pull a mark far out, and the centre too.", "The shares of the highest filled and the lowest empty state are means over any states that are degenerate with them. Those within 0.3 eV can differ, since a flatter band nearby can outweigh that state.", "The d shell of Y is wide enough to take in part of the neighbours' states, so its weight in the filled states can be too high.", "The remaining notes are on the crystal's structure and ground state.", "The gap of a halide in r²SCAN is typically 25 to 35% too narrow, by our tests."], "caution": "Some of these results are doubtful; see the notes after them.", "values": {"filled_shells": {"K 3p": {"electrons_per_atom": 6.0, "centre_eV": -9.39, "lower_mark_eV": -9.4, "upper_mark_eV": -9.3}, "Y 4d": {"electrons_per_atom": 1.0, "centre_eV": -1.43, "lower_mark_eV": -2.3, "upper_mark_eV": -0.6}, "F 2p": {"electrons_per_atom": 5.7, "centre_eV": -0.73, "lower_mark_eV": -1.7, "upper_mark_eV": -0.1}}, "shares_within_0.3_eV_of_the_valence_band_top_percent": {"F 2p": 98, "the rest": 1}, "shares_within_0.3_eV_of_the_conduction_band_bottom_percent": {"Y 4d": 2, "F 2p": 2, "the rest": 96}, "shares_of_the_highest_filled_state_percent": {"F 2p": 99, "the rest": 1}, "shares_of_the_lowest_empty_state_percent": {"Y 4d": 2, "F 2p": 1, "the rest": 97}}, "structure": {"cell": {"a": 7.282, "b": 10.54, "c": 8.207, "beta": 110.82}, "sites": [["K", "4e", 0, 0.3398, 0.25], ["Na", "4e", 0, 0.6809, 0.25], ["Y", "4a", 0, 0, 0], ["F", "4e", 0, 0.0767, 0.25], ["F", "8f", 0.1067, 0.185, 0.6052], ["F", "8f", 0.1955, 0.4493, 0.9331]], "relaxed_in": "r²SCAN", "starting_structure": "a calculated one from the Alexandria database"}, "ground_state": {"method": "r²SCAN", "program": "our DFT code", "energy_above_hull_meV_per_atom": 92, "magnetic_order": "none"}, "notes_on_the_results": {"notes": ["The highest energy at which K 3p holds most of the states is −9.31 eV, and the next band begins 6.50 eV above that.", "The rest of the states lies in shells that aren't named, such as most elements' outer s, or in no orbital, as between the atoms. At the conduction-band bottom it is so large that the named shells are a poor description. Most metals' empty p shells aren't projected on, so their neighbours' counts and shares take in part of that weight."]}, "run_times": {"this_property": ["Our DFT code, r²SCAN single point with density of states (16 atoms, 100 k-points, 800-point k-mesh for the density of states): 32 s on 16 vCPUs (Intel Xeon)."]}}